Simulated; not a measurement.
{"formula": "SbOCl", "space_group": "P2_1/c", "property": "band gap", "method": {"name": "HSE06, without phonons or spin–orbit coupling, but for the values that name the coupling", "program": "dft", "known_error": "In our tests on crystals other than halides to which it gave 4 to 6 eV, HSE06 missed 14 measured band gaps by 0.4 eV on average, nearly always too narrow, and 28 edges of absorption by as much, either way."}, "notes": ["HSE06's band edges were sought on its k-mesh, at points where the ground state's bands lie at or near their edges, and where its own levels pointed to a narrower gap. So a place that symmetry doesn't fix is usually taken from those bands, and is only rough.", "The change that spin–orbit coupling makes to the gap is from HSE06 made self-consistent with it.", "HSE06's band edges weren't searched for again with the coupling, so its gap with that may really be narrower.", "Coordinates of k are in the reciprocal axes of the conventional cell."], "caution": "The crystal's structure or ground state is in some doubt; see the notes after the results.", "structure": {"cell": {"a": 8.012, "b": 11.021, "c": 9.644, "beta": 103.63}, "sites": [["Sb", "4e", 0.0287, 0.1677, 0.2344], ["Sb", "4e", 0.2169, 0.5259, 0.0765], ["Sb", "4e", 0.4085, 0.7427, 0.4081], ["O", "4e", 0.0301, 0.067, 0.4077], ["O", "4e", 0.2159, 0.6607, 0.9441], ["O", "4e", 0.2229, 0.6593, 0.2588], ["Cl", "4e", 0.097, 0.1465, 0.867], ["Cl", "4e", 0.3806, 0.598, 0.5883], ["Cl", "4e", 0.395, 0.1089, 0.3496]], "relaxed_in": "r²SCAN", "starting_structure": "a calculated one from the Materials Project"}, "values": {"band_gap_eV": 4.22, "gap_type": "indirect, but nearly direct", "valence_top_at": "near k = (0.45, 0.03, 0.16)", "conduction_bottom_at": "near k = (0.54, 0.22, −0.28)", "least_direct_gap_eV": 4.25, "least_direct_gap_at": "near k = (0.45, 0.14, 0.25)", "band_gap_with_spin_orbit_eV": 4.12, "gap_type_with_spin_orbit": "direct, or nearly so", "least_direct_gap_with_spin_orbit_eV": 4.12}, "ground_state": {"method": "r²SCAN", "program": "dft", "energy_above_hull_meV_per_atom": 0, "band_gap_eV": 3.59, "band_gap_with_spin_orbit_eV": 3.49, "magnetic_order": "none"}, "notes_on_the_results": {"notes": ["At their nearest, the two edges' k-points lie 0.13 Å⁻¹ apart.", "The remaining notes are on the crystal's structure and ground state.", "The ground state's band edges weren't searched for again with spin–orbit coupling, so its gap with that may be too wide."]}, "run_times": {"this_property": ["HSE06 single point with band energies, 2 runs (36 atoms): 37 s (6 k-points, bands at 4 k-points) and 39 s (8 k-points, bands at 7 k-points) on 32 vCPUs.", "HSE06+SOC single point with band energies (36 atoms, 6 k-points, bands at 4 k-points): 4.1 min on 32 vCPUs (AMD EPYC).", "Together these used 2.9 vCPU-hours."]}}